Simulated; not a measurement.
{"formula": "AgPdSbO4", "space_group": "Imma", "property": "spin–orbit splittings at the band edges", "method": {"name": "r²SCAN with spin–orbit coupling", "program": "dft", "known_error": "In our tests on 11 semiconductors with no atom heavier than tellurium, r²SCAN's split-off energies were typically 5% under the measured ones (in Carrier and Wei, arXiv:cond-mat/0403409), while its gaps are usually too narrow, and its spin splittings have had only one test against measurement (Sakano et al., arXiv:1205.3005)."}, "notes": ["The bands, and so the gap, were made self-consistent with spin–orbit coupling, with no atom moved.", "The crystal has an inversion, which with time reversal keeps every level twofold, so no band's spins are split.", "The remaining notes are on the crystal's structure and ground state.", "r²SCAN puts Cu's and Ag's filled d levels too high, so such a compound's gap is typically 0.8 to 1.5 eV too narrow, and can close."], "values": {"r²SCAN_gap_without_the_coupling_eV": 0.43, "r²SCAN_gap_with_the_coupling_eV": 0.42, "valence_top_at": "Γ", "conduction_bottom_at": "Γ", "valence_spin_splitting_meV": 0, "valence_spin_splitting_coefficient_α_eV_Å": 0, "conduction_spin_splitting_meV": 0, "conduction_spin_splitting_coefficient_α_eV_Å": 0}, "structure": {"cell": {"a": 5.742, "b": 6.08, "c": 10.88}, "sites": [["Ag", "4e", 0, 0.25, 0.6733], ["Pd", "4c", 0.25, 0.25, 0.25], ["Sb", "4a", 0, 0, 0], ["O", "8h", 0, 0.037, 0.1857], ["O", "8i", 0.2264, 0.25, 0.9849]], "relaxed_in": "r²SCAN", "starting_structure": "a calculated one from the Alexandria database"}, "ground_state": {"method": "r²SCAN", "program": "dft", "energy_above_hull_meV_per_atom": 100, "magnetic_order": "none"}, "notes_on_the_results": {"notes": ["Without the coupling, neither edge is a threefold level that lies clear of the other bands, so no split-off energy is given."]}, "run_times": {"this_property": ["r²SCAN+SOC single point with band energies (14 atoms, 75 k-points, with a search for the band edges over many further k-points): 19 s on 16 vCPUs (AMD EPYC)."]}}